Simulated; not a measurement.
{"formula": "Mg2SnGeP4", "space_group": "I-4", "property": "spin–orbit splittings at the band edges", "method": {"name": "r²SCAN with spin–orbit coupling", "program": "dft", "known_error": "In our tests on 11 semiconductors with no atom heavier than tellurium, r²SCAN's split-off energies were typically 5% under the measured ones (in Carrier and Wei, arXiv:cond-mat/0403409), while its gaps are usually too narrow, and its spin splittings have had only one test against measurement (Sakano et al., arXiv:1205.3005)."}, "notes": ["The bands, and so the gap, were made self-consistent with spin–orbit coupling, with no atom moved.", "Coordinates of k are in the reciprocal axes of the conventional cell.", "The remaining notes are on the crystal's structure and ground state.", "The gap in r²SCAN is typically 20 to 30% too narrow, by our tests."], "structure": {"cell": {"a": 5.828, "c": 11.08}, "sites": [["Mg", "2a", 0, 0, 0], ["Mg", "2c", 0, 0.5, 0.25], ["Sn", "2b", 0, 0, 0.5], ["Ge", "2d", 0, 0.5, 0.75], ["P", "8g", 0.2329, 0.2652, 0.6309]], "relaxed_in": "r²SCAN", "starting_structure": "a calculated one from the Open Quantum Materials Database"}, "values": {"r²SCAN_gap_without_the_coupling_eV": 1.88, "r²SCAN_gap_with_the_coupling_eV": 1.86, "valence_top_at": "Γ", "conduction_bottom_at": "near k = (0.02, 0.13, 1)", "valence_split_off_energy_eV": 0.072, "valence_spin_splitting_meV": 0, "valence_spin_splitting_coefficient_α_eV_Å": "under 0.05", "conduction_spin_splitting_meV": 12}, "ground_state": {"method": "r²SCAN", "program": "dft", "energy_above_hull_meV_per_atom": 7, "magnetic_order": "none"}, "notes_on_the_results": {"notes": ["Without the coupling, the valence edge at Γ has three levels within 121 meV. With it, the second pair of levels there lies 104 meV lower than the first, and the third 160 meV lower. That fits one threefold level which the crystal field has split, with a split-off energy of 72 meV, though the levels' orbitals weren't examined.", "Without the coupling, the conduction edge isn't a threefold level that lies clear of the other bands, so it gets no split-off energy.", "Spins at the valence edge: the band's two branches lie within 1 meV of each other. Near Γ they have no splitting that is linear in k, or one with a coefficient under 0.05 eV Å.", "Spins at the conduction edge: the band's two branches lie 12 meV apart. The edge lies 0.141 Å⁻¹ from the zone-boundary point k = (0, 0, 1), where time reversal makes them meet, and 57 meV lower than the band there. That is more than the splitting, so the edge has been moved by something else, and no Rashba coefficient describes it. Close to that point the band's branches part by 2αk, with α of 0.10 eV Å across [0 0 1] and next to nothing along it, which doesn't count as the edge's."]}, "run_times": {"this_property": ["r²SCAN+SOC single point with band energies (8 atoms, 4×4×4 k-mesh, with a search for the band edges): 50 s on 16 vCPUs (AMD EPYC)."]}}